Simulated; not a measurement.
{"series": "Ions by the loss of H from MH2(OMe), in the gas", "what_changes": "the central atom, M", "about": "These values are gathered from the members' own records, and the series may have further members that aren't given here. A pair of members is compared in the methods that have both. The methods disagree on it if two put it in opposite orders, each by more than any stated margin, and it's otherwise too close to tell if one is within that margin. Signs are counted likewise. A percentage is null where the mean size is within the margin. Agreement between methods doesn't show that they're right.", "quantities": [{"quantity": "the threshold at 0 K of dissociative attachment, with the electron on what is lost, in eV", "methods_and_checks": ["A threshold is the least energy that an electron has to bring for the parts at rest, with no barrier or resonance calculated, and a negative one means that the step gives out energy. Single points in PySCF, in a triple-zeta basis with diffuse functions (quadruple zeta for CCSD(T)), on ωB97X-D3(BJ) structures, with a shared spin–orbit shift and, unless the value is vertical, zero-point energy. A member may never have been made. Each ion has the lowest form that any start reached. Other isomers weren't searched for, and may lie lower. Thresholds of attachment aren't checked against measurements."], "members": [{"member": "e⁻ + BH2(OMe) → BH(OMe) + H⁻", "ωB97M-V": 3.71, "PBE0-D3(BJ)": 3.67, "r²SCAN-D4": 3.54, "B2GP-PLYP-D3(BJ)": 3.85, "CCSD(T)": 3.71}, {"member": "e⁻ + AlH2(OMe) → AlH(OMe) + H⁻", "ωB97M-V": 2.88, "PBE0-D3(BJ)": 2.78, "r²SCAN-D4": 2.72, "B2GP-PLYP-D3(BJ)": 3.0, "CCSD(T)": 2.88}, {"member": "e⁻ + GaH2(OMe) → GaH(OMe) + H⁻", "ωB97M-V": 2.6, "PBE0-D3(BJ)": 2.63, "r²SCAN-D4": 2.56, "B2GP-PLYP-D3(BJ)": 2.79, "CCSD(T)": 2.68}, {"member": "e⁻ + InH2(OMe) → InH(OMe) + H⁻", "ωB97M-V": 2.22, "PBE0-D3(BJ)": 2.22, "r²SCAN-D4": 2.13, "B2GP-PLYP-D3(BJ)": 2.34, "CCSD(T)": 2.24}, {"member": "e⁻ + SiH2(OMe) → SiH(OMe) + H⁻", "ωB97M-V": 1.41, "PBE0-D3(BJ)": 1.8, "r²SCAN-D4": 1.87, "B2GP-PLYP-D3(BJ)": 1.8, "CCSD(T)": 1.56}, {"member": "e⁻ + GeH2(OMe) → GeH(OMe) + H⁻", "ωB97M-V": 0.93, "PBE0-D3(BJ)": 1.19, "r²SCAN-D4": 1.21, "B2GP-PLYP-D3(BJ)": 1.2, "CCSD(T)": 1.03}, {"member": "e⁻ + SnH2(OMe) → SnH(OMe) + H⁻", "ωB97M-V": 0.73, "PBE0-D3(BJ)": 0.9, "r²SCAN-D4": 0.91, "B2GP-PLYP-D3(BJ)": 0.85, "CCSD(T)": 0.73}, {"member": "e⁻ + PH2(OMe) → PH(OMe) + H⁻", "ωB97M-V": 2.55, "PBE0-D3(BJ)": 2.58, "r²SCAN-D4": 2.47, "B2GP-PLYP-D3(BJ)": 2.69, "CCSD(T)": 2.58}, {"member": "e⁻ + AsH2(OMe) → AsH(OMe) + H⁻", "ωB97M-V": 2.18, "PBE0-D3(BJ)": 2.28, "r²SCAN-D4": 2.2, "B2GP-PLYP-D3(BJ)": 2.37, "CCSD(T)": 2.25}, {"member": "e⁻ + SbH2(OMe) → SbH(OMe) + H⁻", "ωB97M-V": 1.96, "PBE0-D3(BJ)": 2.06, "r²SCAN-D4": 1.98, "B2GP-PLYP-D3(BJ)": 2.15, "CCSD(T)": 2.03}], "agreement": {"margin": 0.05, "all methods": {"on_each_member's_sign": {"agree": 10, "disagree": 0}, "on_each_pair's_order": {"agree": 43, "disagree": 0, "too_close_to_tell": 2}}, "PBE0-D3(BJ) against ωB97M-V": {"on_each_member's_sign": {"agree": 10, "disagree": 0}, "on_each_pair's_order": {"agree": 43, "disagree": 0, "too_close_to_tell": 2}, "mean_difference": 0.094, "mean_absolute_difference_as_percent_of_the_mean_size": 5.8, "mean_absolute_difference_in_changes_between_members_as_percent_of_their_mean_size": 15.8}, "r²SCAN-D4 against ωB97M-V": {"on_each_member's_sign": {"agree": 10, "disagree": 0}, "on_each_pair's_order": {"agree": 43, "disagree": 0, "too_close_to_tell": 2}, "mean_difference": 0.042, "mean_absolute_difference_as_percent_of_the_mean_size": 7.1, "mean_absolute_difference_in_changes_between_members_as_percent_of_their_mean_size": 21.7}, "B2GP-PLYP-D3(BJ) against ωB97M-V": {"on_each_member's_sign": {"agree": 10, "disagree": 0}, "on_each_pair's_order": {"agree": 43, "disagree": 0, "too_close_to_tell": 2}, "mean_difference": 0.187, "mean_absolute_difference_as_percent_of_the_mean_size": 8.8, "mean_absolute_difference_in_changes_between_members_as_percent_of_their_mean_size": 8.4}, "CCSD(T) against ωB97M-V": {"on_each_member's_sign": {"agree": 10, "disagree": 0}, "on_each_pair's_order": {"agree": 43, "disagree": 0, "too_close_to_tell": 2}, "mean_difference": 0.052, "mean_absolute_difference_as_percent_of_the_mean_size": 2.5, "mean_absolute_difference_in_changes_between_members_as_percent_of_their_mean_size": 5.5}}}, {"quantity": "the threshold at 0 K of dissociative ionisation, in eV", "methods_and_checks": ["A threshold is the least energy that an electron has to bring for the parts at rest, with no barrier or resonance calculated, and a negative one means that the step gives out energy. Single points in PySCF, in a triple-zeta basis with diffuse functions (quadruple zeta for CCSD(T)), on ωB97X-D3(BJ) structures, with a shared spin–orbit shift and, unless the value is vertical, zero-point energy. A member may never have been made. Each ion has the lowest form that any start reached. Other isomers weren't searched for, and may lie lower. The check that follows covers only the members that are marked as within it. On 16 measured thresholds of dissociative ionisation (of halomethanes, three hydrides and three carbonyls), ωB97M-V is off by a mean of 0.25 eV (2.1%), which passes the limit of 3% that was set beforehand, as do its trends."], "members": [{"member": "e⁻ + BH2(OMe) → BH(OMe)⁺ + H + 2 e⁻", "ωB97M-V": 10.69, "PBE0-D3(BJ)": 10.73, "r²SCAN-D4": 10.76, "B2GP-PLYP-D3(BJ)": 10.63, "CCSD(T)": 10.76}, {"member": "e⁻ + AlH2(OMe) → AlH(OMe)⁺ + H + 2 e⁻", "ωB97M-V": 10.35, "PBE0-D3(BJ)": 10.32, "r²SCAN-D4": 10.4, "B2GP-PLYP-D3(BJ)": 10.28, "CCSD(T)": 10.4}, {"member": "e⁻ + GaH2(OMe) → GaH(OMe)⁺ + H + 2 e⁻", "ωB97M-V": 10.42, "PBE0-D3(BJ)": 10.34, "r²SCAN-D4": 10.45, "B2GP-PLYP-D3(BJ)": 10.31, "CCSD(T)": 10.46}, {"member": "e⁻ + InH2(OMe) → InH(OMe)⁺ + H + 2 e⁻", "ωB97M-V": 9.95, "PBE0-D3(BJ)": 9.81, "r²SCAN-D4": 9.89, "B2GP-PLYP-D3(BJ)": 9.79, "CCSD(T)": 9.94}, {"member": "e⁻ + SiH2(OMe) → SiH(OMe)⁺ + H + 2 e⁻", "ωB97M-V": 10.6, "PBE0-D3(BJ)": 10.68, "r²SCAN-D4": 10.72, "B2GP-PLYP-D3(BJ)": 10.59, "CCSD(T)": 10.75}, {"member": "e⁻ + GeH2(OMe) → GeH(OMe)⁺ + H + 2 e⁻", "ωB97M-V": 10.47, "PBE0-D3(BJ)": 10.44, "r²SCAN-D4": 10.49, "B2GP-PLYP-D3(BJ)": 10.39, "CCSD(T)": 10.57}, {"member": "e⁻ + SnH2(OMe) → SnH(OMe)⁺ + H + 2 e⁻", "ωB97M-V": 10.08, "PBE0-D3(BJ)": 9.95, "r²SCAN-D4": 9.98, "B2GP-PLYP-D3(BJ)": 9.9, "CCSD(T)": 10.09}, {"member": "e⁻ + PH2(OMe) → PH(OMe)⁺ + H + 2 e⁻", "ωB97M-V": 11.08, "PBE0-D3(BJ)": 11.17, "r²SCAN-D4": 11.19, "B2GP-PLYP-D3(BJ)": 11.03, "CCSD(T)": 11.13}, {"member": "e⁻ + AsH2(OMe) → AsH(OMe)⁺ + H + 2 e⁻", "ωB97M-V": 10.85, "PBE0-D3(BJ)": 10.88, "r²SCAN-D4": 10.92, "B2GP-PLYP-D3(BJ)": 10.75, "CCSD(T)": 10.87}, {"member": "e⁻ + SbH2(OMe) → SbH(OMe)⁺ + H + 2 e⁻", "ωB97M-V": 10.44, "PBE0-D3(BJ)": 10.39, "r²SCAN-D4": 10.43, "B2GP-PLYP-D3(BJ)": 10.28, "CCSD(T)": 10.4}], "agreement": {"margin": 0.05, "all methods": {"on_each_member's_sign": {"agree": 10, "disagree": 0}, "on_each_pair's_order": {"agree": 39, "disagree": 0, "too_close_to_tell": 6}}, "PBE0-D3(BJ) against ωB97M-V": {"on_each_member's_sign": {"agree": 10, "disagree": 0}, "on_each_pair's_order": {"agree": 40, "disagree": 0, "too_close_to_tell": 5}, "mean_difference": -0.022, "mean_absolute_difference_as_percent_of_the_mean_size": 0.7, "mean_absolute_difference_in_changes_between_members_as_percent_of_their_mean_size": 24.6}, "r²SCAN-D4 against ωB97M-V": {"on_each_member's_sign": {"agree": 10, "disagree": 0}, "on_each_pair's_order": {"agree": 39, "disagree": 0, "too_close_to_tell": 6}, "mean_difference": 0.03, "mean_absolute_difference_as_percent_of_the_mean_size": 0.6, "mean_absolute_difference_in_changes_between_members_as_percent_of_their_mean_size": 21.0}, "B2GP-PLYP-D3(BJ) against ωB97M-V": {"on_each_member's_sign": {"agree": 10, "disagree": 0}, "on_each_pair's_order": {"agree": 39, "disagree": 0, "too_close_to_tell": 6}, "mean_difference": -0.098, "mean_absolute_difference_as_percent_of_the_mean_size": 0.9, "mean_absolute_difference_in_changes_between_members_as_percent_of_their_mean_size": 16.5}, "CCSD(T) against ωB97M-V": {"on_each_member's_sign": {"agree": 10, "disagree": 0}, "on_each_pair's_order": {"agree": 40, "disagree": 0, "too_close_to_tell": 5}, "mean_difference": 0.044, "mean_absolute_difference_as_percent_of_the_mean_size": 0.5, "mean_absolute_difference_in_changes_between_members_as_percent_of_their_mean_size": 16.2}}}, {"quantity": "the threshold at 0 K of dissociative attachment, with the electron on what remains, in eV", "methods_and_checks": ["A threshold is the least energy that an electron has to bring for the parts at rest, with no barrier or resonance calculated, and a negative one means that the step gives out energy. Single points in PySCF, in a triple-zeta basis with diffuse functions (quadruple zeta for CCSD(T)), on ωB97X-D3(BJ) structures, with a shared spin–orbit shift and, unless the value is vertical, zero-point energy. A member may never have been made. Each ion has the lowest form that any start reached. Other isomers weren't searched for, and may lie lower. Thresholds of attachment aren't checked against measurements."], "members": [{"member": "e⁻ + BH2(OMe) → BH(OMe)⁻ + H", "PBE0-D3(BJ)": 4.26}, {"member": "e⁻ + AlH2(OMe) → AlH(OMe)⁻ + H", "ωB97M-V": 2.44, "PBE0-D3(BJ)": 2.3, "r²SCAN-D4": 2.42, "B2GP-PLYP-D3(BJ)": 2.49, "CCSD(T)": 2.42}, {"member": "e⁻ + GaH2(OMe) → GaH(OMe)⁻ + H", "ωB97M-V": 1.81, "PBE0-D3(BJ)": 1.77, "r²SCAN-D4": 1.82, "B2GP-PLYP-D3(BJ)": 1.87, "CCSD(T)": 1.87}, {"member": "e⁻ + InH2(OMe) → InH(OMe)⁻ + H", "ωB97M-V": 1.14, "PBE0-D3(BJ)": 1.05, "r²SCAN-D4": 1.07, "B2GP-PLYP-D3(BJ)": 1.05, "CCSD(T)": 1.08}, {"member": "e⁻ + SiH2(OMe) → SiH(OMe)⁻ + H", "ωB97M-V": 1.9, "PBE0-D3(BJ)": 1.87, "r²SCAN-D4": 1.94, "B2GP-PLYP-D3(BJ)": 2.0, "CCSD(T)": 1.93}, {"member": "e⁻ + GeH2(OMe) → GeH(OMe)⁻ + H", "ωB97M-V": 1.12, "PBE0-D3(BJ)": 1.08, "r²SCAN-D4": 1.12, "B2GP-PLYP-D3(BJ)": 1.15, "CCSD(T)": 1.15}, {"member": "e⁻ + SnH2(OMe) → SnH(OMe)⁻ + H", "ωB97M-V": 0.6, "PBE0-D3(BJ)": 0.53, "r²SCAN-D4": 0.56, "B2GP-PLYP-D3(BJ)": 0.52, "CCSD(T)": 0.55}, {"member": "e⁻ + PH2(OMe) → PH(OMe)⁻ + H", "ωB97M-V": 2.48, "PBE0-D3(BJ)": 2.42, "r²SCAN-D4": 2.43, "B2GP-PLYP-D3(BJ)": 2.48, "CCSD(T)": 2.46}, {"member": "e⁻ + AsH2(OMe) → AsH(OMe)⁻ + H", "ωB97M-V": 1.93, "PBE0-D3(BJ)": 1.9, "r²SCAN-D4": 1.93, "B2GP-PLYP-D3(BJ)": 1.93, "CCSD(T)": 1.93}, {"member": "e⁻ + SbH2(OMe) → SbH(OMe)⁻ + H", "ωB97M-V": 1.49, "PBE0-D3(BJ)": 1.46, "r²SCAN-D4": 1.5, "B2GP-PLYP-D3(BJ)": 1.5, "CCSD(T)": 1.5}]}]}